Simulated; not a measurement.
{"material": "amorphous SiO₂/largely crystalline HfO₂ with an oxide layer of 50% Po and 50% Ti", "family": "dipole layers between amorphous silica and largely crystalline hafnia", "design": {"dopant": "Po", "codopant": "Ti", "share": 50}, "added_cations_1e14_per_cm2": {"Po": 3.63, "Ti": 3.63}, "method": "Learned potentials made this structure. NEP89 quenched the two films, and PET-MAD relaxed them, and then, with every mass set to 25 u, melted the middle of the stack at 5000 K, held it at 3200 K for 4.5 ps, cooled it to 1400 K in 9 ps and then to 100 K, and relaxed it. r²SCAN at 500 eV (PAW, Γ point, dipole correction) then relaxed it for up to 12 steps, towards 0.12 eV/Å. Atoms tagged 0 stayed where the potentials put them, and those tagged 2 moved as one body. The undoped stacks' and crystalline oxides' values were calculated beforehand in the DFT code, with the same PAW files. A threshold shift is the vacuum step of a blank, which is the same stack with a layer of HfO₂, less this stack's.", "check_against_measurements": "This method missed its check: for six elements, differences between mean shifts were 0.32 V off, where 0.25 was allowed and predicting no change gives 0.44. That supports a large change's direction, and not its size. The other quantities are unchecked. No measured shift was compared for Po. Measured with Ti alone, in other stacks: about +0.25 V for 1 nm of its oxide (Maeng et al., Applied Physics Letters 96, 082905, 2010).", "limits": "There is no silicon channel, gate metal or fixed charge, and the layer was put at the interface by hand. The potentials have no explicit long-range electrostatics. PET-MAD's energies favour large dipoles more than r²SCAN's do, so it probably exaggerates differences between layers. The slab's free faces can set its gap. The melt's height is fixed by an assumed volume for each oxide, which the added thickness mostly repeats.", "note": "This is one small glass. Its step scatters from glass to glass by 0.6 to 1.2 V, depending on the layer, so only the mean of many is a prediction. A state's shares are as the DFT code divides it among the atoms, and another division would give other shares.", "zero_of_the_shifts": "The blank only adds HfO₂ to HfO₂, which should shift nothing, yet its vacuum step lies 0.26 ± 0.05 V from that of the stack with no layer, for an unknown cause. So the zero of these shifts is unsure by about that much, and those from the blank were mostly more negative than the measured ones.", "threshold_shift_of_all_cells_V": {"mean": -0.823, "standard_error": 0.069, "cells": 125, "mean_from_the_stack_with_no_layer": -0.55}, "r2SCAN": {"vacuum_step_hafnia_less_silica_eV": -1.836, "slab_gap_eV": 2.953, "highest_filled_state_shares": {"O": 0.93, "Si": 0.04, "Hf": 0.0, "Po": 0.01, "Ti": 0.01}, "lowest_empty_state_shares": {"O": 0.22, "Si": 0.0, "Hf": 0.08, "Po": 0.0, "Ti": 0.69}, "threshold_shift_V": 0.286, "largest_force_left_eV_per_angstrom": 0.085, "dopants": {"Po": {"effective_coordination_number": 3.98, "oxygen_bond_angstrom": 2.115, "share_of_its_oxygens_on_Si": 0.2, "share_of_its_oxygens_on_Hf": 0.8}, "Ti": {"effective_coordination_number": 4.13, "oxygen_bond_angstrom": 1.851, "share_of_its_oxygens_on_Si": 0.53, "share_of_its_oxygens_on_Hf": 0.53}}, "Si_O_Si_bridges": 40, "oxygens_on_one_Si": 16, "O_O_bonds": 0}, "structure_from_the_learned_potentials": {"cell_angstrom": [10.5, 10.5, 29.0], "elements": "O O Si O O O O O O O Si O O O Si Si O O Si Si O O Si Si O O Si O Si Si O Si Si Si Si Si O Si Si O Si O Si O O O O O Si O O O O O O Si O O O O O O O Si O O Si O O O O O Hf O O Hf O O O O O Hf Hf Hf O Hf O O O O Hf O O O Hf O O Hf Hf O O O O O O O Hf O O O Hf Hf Hf O O O O O O O O Hf O O O Hf Hf Hf O Hf O Hf O O Hf O O O O Hf Hf Hf O O O Po O O O O O O O Ti Po Po O O O Po O O Ti O Ti Ti O O", "tags": "010111010010110100001001011111000111000000000101000011110111110111111000211212212211112222212211112211211212211121122121221121121222211211221221111111111111111111111111", "positions_angstrom": [[8.918, 8.432, 8.225], [2.291, 8.167, 11.578], [9.775, 1.052, 6.992], [7.752, 10.122, 9.89], [0.746, 5.4, 11.457], [7.484, 2.321, 10.377], [4.837, 8.443, 7.823], [8.359, 0.099, 16.986], [6.283, 1.078, 8.439], [0.777, 1.049, 6.404], [4.762, 0.251, 12.35], [5.702, 6.305, 5.395], [1.137, 10.189, 10.274], [4.948, 6.728, 9.84], [7.134, 6.383, 6.267], [9.291, 8.405, 12.377], [3.78, 4.45, 5.14], [2.109, 9.531, 5.28], [1.842, 8.138, 6.121], [5.511, 2.351, 7.794], [7.325, 2.415, 14.176], [2.535, 3.349, 7.094], [4.111, 5.93, 5.791], [7.895, 3.878, 10.233], [6.579, 3.515, 7.571], [9.628, 8.626, 10.814], [0.547, 1.133, 9.836], [3.308, 5.486, 11.94], [5.938, 1.772, 14.721], [8.418, 8.665, 9.736], [4.159, 5.885, 7.415], [8.142, 3.76, 7.293], [2.794, 3.078, 8.663], [0.722, 2.289, 12.707], [2.144, 4.573, 11.273], [6.726, 0.106, 17.079], [8.94, 2.442, 6.692], [2.239, 0.499, 5.978], [9.228, 8.556, 6.635], [8.087, 7.658, 5.865], [5.133, 6.892, 8.258], [8.111, 5.044, 6.268], [3.501, 2.99, 5.829], [4.367, 2.756, 8.862], [4.866, 2.257, 6.319], [8.78, 4.341, 11.485], [2.849, 6.98, 5.472], [6.619, 4.879, 10.355], [3.508, 9.333, 8.153], [3.264, 0.193, 7.259], [6.653, 6.576, 7.81], [2.259, 8.384, 7.69], [7.399, 7.493, 10.197], [1.975, 3.221, 12.159], [1.128, 1.257, 13.823], [2.492, 9.641, 10.931], [0.204, 7.961, 6.178], [2.466, 4.305, 9.697], [0.04, 1.8, 11.238], [6.015, 6.724, 12.277], [5.671, 0.604, 11.074], [3.204, 0.194, 11.94], [8.663, 4.085, 8.804], [6.808, 0.905, 9.977], [3.568, 9.577, 9.715], [3.956, 9.401, 16.293], [6.295, 6.421, 10.704], [1.797, 1.915, 9.161], [5.138, 2.762, 15.689], [9.102, 10.183, 6.383], [2.8, 1.732, 5.047], [9.939, 0.973, 8.612], [10.296, 7.984, 23.526], [5.342, 0.301, 20.267], [8.364, 9.312, 19.374], [6.796, 2.737, 23.529], [1.441, 5.465, 20.238], [1.549, 4.03, 23.901], [3.296, 1.261, 22.139], [5.681, 6.315, 17.484], [10.294, 9.236, 21.943], [3.296, 2.735, 23.527], [6.796, 5.784, 19.257], [10.14, 5.594, 19.02], [7.864, 9.161, 12.694], [0.78, 8.222, 15.061], [8.546, 1.591, 23.953], [3.296, 6.512, 22.141], [6.797, 6.511, 22.141], [8.544, 9.28, 23.901], [8.546, 5.399, 22.428], [8.522, 5.637, 20.344], [10.297, 6.514, 22.137], [1.545, 1.589, 23.951], [9.85, 9.448, 17.865], [9.57, 8.067, 16.312], [6.881, 7.6, 15.0], [6.422, 2.324, 20.081], [3.296, 7.986, 23.528], [5.045, 1.589, 23.952], [6.064, 9.333, 17.844], [8.431, 1.72, 20.203], [10.295, 1.263, 22.14], [3.274, 9.244, 18.943], [9.227, 2.824, 16.244], [5.046, 6.839, 23.953], [4.266, 7.976, 17.554], [6.795, 9.235, 21.944], [10.295, 3.986, 21.946], [4.136, 5.503, 15.008], [8.626, 2.164, 18.002], [8.244, 6.489, 15.934], [6.797, 7.984, 23.528], [8.405, 6.162, 17.914], [4.478, 2.68, 19.681], [5.042, 4.03, 23.902], [8.542, 4.031, 23.903], [3.301, 6.686, 18.992], [6.796, 1.262, 22.141], [1.981, 2.792, 19.74], [8.548, 6.839, 23.953], [5.046, 0.149, 22.428], [6.639, 1.385, 18.13], [1.499, 0.356, 20.353], [3.296, 3.986, 21.943], [3.244, 1.011, 19.422], [5.278, 4.642, 16.288], [1.544, 0.15, 22.426], [5.083, 5.162, 20.298], [5.046, 5.4, 22.429], [5.045, 9.28, 23.901], [8.544, 0.15, 22.428], [6.795, 3.984, 21.945], [2.364, 9.1, 14.292], [3.279, 4.451, 19.602], [1.544, 9.28, 23.899], [6.028, 7.644, 19.772], [2.919, 1.146, 17.576], [3.296, 9.234, 21.944], [10.296, 2.735, 23.529], [0.168, 2.045, 20.118], [1.545, 5.4, 22.429], [1.544, 6.839, 23.953], [7.054, 3.744, 18.788], [10.123, 3.376, 13.423], [2.124, 5.202, 16.005], [10.23, 0.948, 18.472], [0.518, 5.436, 17.274], [8.96, 6.828, 12.571], [0.311, 7.84, 18.885], [7.221, 4.676, 15.682], [6.201, 0.41, 15.596], [1.474, 6.49, 14.044], [6.63, 9.259, 19.782], [2.624, 0.32, 15.588], [2.088, 7.933, 20.029], [10.318, 8.857, 13.492], [0.98, 9.799, 16.451], [2.523, 7.147, 16.442], [3.243, 7.174, 13.113], [4.948, 1.354, 13.509], [9.888, 3.553, 18.955], [8.644, 3.557, 14.778], [9.359, 5.404, 14.637], [6.536, 8.163, 13.325], [9.866, 5.235, 12.585], [3.507, 4.443, 17.542], [5.129, 9.294, 13.01]]}, "structure_after_r2SCAN": {"cell_angstrom": [10.5, 10.5, 29.0], "elements": "O O Si O O O O O O O Si O O O Si Si O O Si Si O O Si Si O O Si O Si Si O Si Si Si Si Si O Si Si O Si O Si O O O O O Si O O O O O O Si O O O O O O O Si O O Si O O O O O Hf O O Hf O O O O O Hf Hf Hf O Hf O O O O Hf O O O Hf O O Hf Hf O O O O O O O Hf O O O Hf Hf Hf O O O O O O O O Hf O O O Hf Hf Hf O Hf O Hf O O Hf O O O O Hf Hf Hf O O O Po O O O O O O O Ti Po Po O O O Po O O Ti O Ti Ti O O", "tags": "010111010010110100001001011111000111000000000101000011110111110111111000211212212211112222212211112211211212211121122121221121121222211211221221111111111111111111111111", "positions_angstrom": [[8.918, 8.432, 8.225], [2.374, 8.107, 11.508], [9.775, 1.052, 6.992], [7.768, 10.105, 9.897], [0.796, 5.423, 11.434], [7.524, 2.302, 10.382], [4.837, 8.443, 7.823], [8.561, -0.001, 16.788], [6.283, 1.078, 8.439], [0.777, 1.049, 6.404], [4.793, 0.193, 12.286], [5.702, 6.305, 5.395], [1.155, 10.154, 10.25], [4.963, 6.736, 9.843], [7.134, 6.383, 6.267], [9.37, 8.436, 12.343], [3.78, 4.45, 5.14], [2.109, 9.531, 5.28], [1.842, 8.138, 6.121], [5.511, 2.351, 7.794], [7.424, 2.354, 13.974], [2.535, 3.349, 7.094], [4.111, 5.93, 5.791], [7.897, 3.868, 10.225], [6.579, 3.515, 7.571], [9.671, 8.593, 10.769], [0.574, 1.105, 9.811], [3.392, 5.457, 11.839], [6.081, 1.689, 14.586], [8.43, 8.649, 9.729], [4.159, 5.885, 7.415], [8.142, 3.76, 7.293], [2.794, 3.078, 8.663], [0.819, 2.281, 12.643], [2.186, 4.587, 11.21], [6.932, 0.002, 16.877], [8.94, 2.442, 6.692], [2.239, 0.499, 5.978], [9.228, 8.556, 6.635], [8.087, 7.658, 5.865], [5.133, 6.892, 8.258], [8.111, 5.044, 6.268], [3.501, 2.99, 5.829], [4.367, 2.756, 8.862], [4.866, 2.257, 6.319], [8.773, 4.373, 11.475], [2.849, 6.98, 5.472], [6.609, 4.85, 10.339], [3.508, 9.333, 8.153], [3.264, 0.193, 7.259], [6.653, 6.576, 7.81], [2.259, 8.384, 7.69], [7.424, 7.474, 10.216], [2.052, 3.217, 12.069], [1.267, 1.3, 13.793], [2.511, 9.606, 10.908], [0.204, 7.961, 6.178], [2.436, 4.335, 9.629], [0.089, 1.764, 11.222], [6.034, 6.689, 12.265], [5.667, 0.608, 11.019], [3.219, 0.143, 11.941], [8.663, 4.085, 8.804], [6.834, 0.898, 9.957], [3.598, 9.593, 9.707], [4.162, 9.33, 16.116], [6.309, 6.395, 10.689], [1.826, 1.893, 9.161], [5.322, 2.648, 15.614], [9.102, 10.183, 6.383], [2.8, 1.732, 5.047], [9.939, 0.973, 8.612], [10.473, 7.83, 23.294], [5.512, 0.167, 20.046], [8.552, 9.24, 19.216], [6.973, 2.582, 23.296], [1.619, 5.344, 20.003], [1.726, 3.875, 23.668], [3.473, 1.106, 21.907], [5.861, 6.218, 17.268], [10.471, 9.081, 21.71], [3.473, 2.58, 23.294], [6.976, 5.681, 19.053], [10.318, 5.5, 18.802], [7.986, 9.25, 12.689], [0.931, 8.145, 14.94], [8.723, 1.436, 23.721], [3.473, 6.357, 21.909], [6.974, 6.356, 21.908], [8.721, 9.125, 23.668], [8.723, 5.244, 22.196], [8.701, 5.524, 20.127], [10.474, 6.359, 21.905], [1.722, 1.434, 23.719], [10.046, 9.378, 17.692], [9.709, 7.996, 16.143], [6.962, 7.604, 14.914], [6.597, 2.236, 19.86], [3.473, 7.831, 23.296], [5.222, 1.434, 23.72], [6.281, 9.22, 17.634], [8.608, 1.663, 19.984], [10.472, 1.108, 21.908], [3.449, 9.148, 18.749], [9.354, 2.768, 16.036], [5.224, 6.684, 23.72], [4.454, 7.883, 17.366], [6.972, 9.08, 21.712], [10.472, 3.832, 21.714], [4.278, 5.388, 14.774], [8.802, 2.086, 17.79], [8.352, 6.452, 15.771], [6.974, 7.829, 23.295], [8.563, 6.072, 17.722], [4.656, 2.551, 19.449], [5.219, 3.875, 23.669], [8.719, 3.876, 23.67], [3.493, 6.587, 18.813], [6.973, 1.107, 21.908], [2.16, 2.677, 19.552], [8.725, 6.684, 23.721], [5.223, -0.006, 22.195], [6.822, 1.279, 17.921], [1.669, 0.216, 20.122], [3.473, 3.831, 21.71], [3.421, 0.884, 19.209], [5.406, 4.568, 16.075], [1.722, -0.005, 22.193], [5.272, 5.02, 20.075], [5.223, 5.245, 22.196], [5.222, 9.125, 23.669], [8.721, -0.004, 22.195], [6.972, 3.83, 21.712], [2.523, 9.002, 14.163], [3.46, 4.328, 19.374], [1.721, 9.125, 23.666], [6.187, 7.534, 19.547], [3.082, 1.084, 17.372], [3.473, 9.079, 21.711], [10.473, 2.58, 23.296], [0.34, 1.955, 19.91], [1.722, 5.245, 22.196], [1.722, 6.684, 23.72], [7.238, 3.643, 18.568], [10.228, 3.388, 13.309], [2.27, 5.134, 15.814], [10.406, 0.874, 18.268], [0.648, 5.436, 17.021], [8.94, 6.885, 12.609], [0.503, 7.755, 18.696], [7.339, 4.643, 15.449], [6.41, 0.306, 15.394], [1.605, 6.411, 13.967], [6.806, 9.152, 19.578], [2.805, 0.216, 15.443], [2.269, 7.826, 19.817], [10.494, 8.839, 13.38], [1.166, 9.711, 16.336], [2.744, 7.061, 16.278], [3.381, 7.126, 12.998], [4.987, 1.277, 13.464], [10.094, 3.468, 18.721], [8.731, 3.508, 14.595], [9.506, 5.364, 14.525], [6.678, 8.157, 13.234], [9.896, 5.272, 12.529], [3.662, 4.34, 17.337], [5.208, 9.224, 12.889]]}, "run_times": ["melt and quench of 2 cells with the learned potential PET-MAD, 64 runs (168 atoms): 2,137 to 4,847 s each on 4 vCPUs (AMD EPYC, Intel Xeon).", "r²SCAN relaxation, 127 runs (168 atoms): 443 to 2,405 s each on 16 vCPUs (AMD EPYC, Intel Xeon).", "HSE06 single point, 4 runs (168 atoms): 873 to 1,854 s each on 16 vCPUs (AMD EPYC, Intel Xeon)."]}